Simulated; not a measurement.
{"formula": "Ba3MgTaNbO9", "space_group": "P3m1", "property": "spin–orbit splittings at the band edges", "method": {"name": "r²SCAN with spin–orbit coupling", "program": "dft", "known_error": "In our tests on 11 semiconductors with no atom heavier than tellurium, r²SCAN's split-off energies were typically 5% under the measured ones (in Carrier and Wei, arXiv:cond-mat/0403409), while its gaps are usually too narrow, and its spin splittings have had only one test against measurement (Sakano et al., arXiv:1205.3005)."}, "notes": ["The bands, and so the gap, were made self-consistent with spin–orbit coupling, with no atom moved.", "The remaining notes are on the crystal's structure and ground state.", "In a wide-gap oxide of Ti, V, Nb, Ta, Mo or W, the gap in r²SCAN is typically 0 to 15% below the measured edge of absorption, by our tests."], "values": {"r²SCAN_gap_without_the_coupling_eV": 3.53, "r²SCAN_gap_with_the_coupling_eV": 3.49, "valence_top_at": "A", "conduction_bottom_at": "Γ", "valence_spin_splitting_meV": 0, "conduction_split_off_energy_eV": 0.15, "conduction_spin_splitting_meV": 0, "conduction_spin_splitting_coefficient_α_eV_Å": "under 0.05"}, "structure": {"cell": {"a": 5.783, "c": 7.101}, "sites": [["Ba", "1a", 0, 0, 0], ["Ba", "1b", "1/3", "2/3", 0.3362], ["Ba", "1c", "2/3", "1/3", 0.667], ["Mg", "1a", 0, 0, 0.5028], ["Ta", "1b", "1/3", "2/3", 0.8237], ["Nb", "1c", "2/3", "1/3", 0.1797], ["O", "3d", 0.1718, 0.8282, 0.6748], ["O", "3d", 0.4993, 0.5007, 0.9996], ["O", "3d", 0.8282, 0.1718, 0.3249]], "relaxed_in": "r²SCAN", "starting_structure": "a calculated one from the Materials Project"}, "ground_state": {"method": "r²SCAN", "program": "dft", "energy_above_hull_meV_per_atom": 0, "magnetic_order": "none"}, "notes_on_the_results": {"notes": ["Without the coupling, the valence edge at A has three levels within 1.0 meV. With it, the second pair of levels there lies under 1 meV lower than the first, and the third 18 meV lower. The closest fit to one threefold level has a split-off energy of 18 meV. That doesn't count as a value, since unrelated levels can fit so small an energy by chance.", "Without the coupling, the conduction edge at Γ has three levels within 140 meV. With it, the second pair of levels there lies 130 meV higher than the first, and the third 247 meV higher. That fits one threefold level which the crystal field has split, with a split-off energy of 151 meV, though the levels' orbitals weren't examined.", "Spins at the valence edge: the band's two branches lie within 1 meV of each other. At A the level is fourfold, or nearly, so no one linear coefficient describes it.", "Spins at the conduction edge: the band's two branches lie within 1 meV of each other. Near Γ they have no splitting that is linear in k, or one with a coefficient under 0.05 eV Å. The fit gives about 0.046, which is too small to be resolved here."]}, "run_times": {"this_property": ["r²SCAN+SOC single point with band energies (15 atoms, 4×4×4 k-mesh, with a search for the band edges over many further k-points): 31 s on 16 vCPUs (AMD EPYC)."]}}